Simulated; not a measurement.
{"property": "capture of carriers at a defect's level", "host": "crystalline InGaZnO₄, with Ga and Zn ordered in rows", "formula": "InGaZnO4", "space_group": "P2/m", "defect": "a vacancy of In next to an interstitial H", "symbol": "v_In–H_i", "level": "(+1/0)", "lies_on": "site 2 of In's 2 kinds (6 O at a mean 2.19 Å in the crystal)", "series": ["Capture at the levels of v_In–H_i in crystalline InGaZnO₄, with Ga and Zn ordered in rows", "Capture at the (+1/0) level of v_In in crystalline InGaZnO₄, with Ga and Zn ordered in rows, alone and with a neighbouring defect", "Capture at the (+1/0) level of H_i in crystalline InGaZnO₄, with Ga and Zn ordered in rows, alone and with a neighbouring defect"], "method": "Every value is calculated by DFT, and not measured, in our plane-wave PAW DFT code. Each is under its method's name: the screened hybrid HSE06; DD-r²SCAN, which is r²SCAN with a share of 1/ε∞ = 0.247 of unscreened exact exchange; the middle-range hybrid HISS; or plain r²SCAN, whose gap is too narrow. The cell has 168 sites, on r²SCAN's lattice, with one mean-value k-point and smooth cutoffs centred on 510 eV (HSE06 and HISS) and 540 eV (DD-r²SCAN and r²SCAN). Each charge's start came from a search of many sites, shapes and spins in r²SCAN and HSE06, on an earlier build. HSE06 relaxed those starts. To find two states that a downhill path joins, one charge's structure is then given the other charge and relaxed. Each method relaxed both states at those spins, and followed each along the line through the minima, with closed shells kept unpolarised. Lower electronic states were searched for at both minima's structures, and not at the other points. The points take a looser SCF tolerance than the default, which moved a test's energy by under 0.2 meV. Where the carrier leaves its orbital on the defect, the difference of the two curves is extended as a straight line. Levels have Kumagai and Oba's correction (Phys. Rev. B 89, 195205), and count from that method's own band edges. The ions beyond the cell are added, as a second vibration that a point charge displaces, to the relaxation energies, Huang–Rhys factors, light, barriers and cross-sections. Cross-sections follow Alkauskas, Yan and Van de Walle (Phys. Rev. B 90, 075202), on each method's anharmonic curves. All take HSE06's electron–phonon coupling with the bands within 26 meV of the edge, uncorrected for the cell's charge, and a point charge's Sommerfeld factor at HSE06's harmonic mean mass. That analysis is by our own code. There is no spin–orbit coupling, dispersion term, vibrational entropy or narrowing of the gap by vibrations.", "lab_check": {"result": "This kind missed most of the marks that were set before it was compared with measurements. Only its levels passed. The figures are HSE06's, mostly for Si, Ge and GaN, and no gate oxide or silicon nitride was checked.", "levels": "Passed in HSE06 and DD-r²SCAN, and missed in the other two. 55 of 57 were found, and missed by 0.13 eV on average (10% of the gap), and by up to 0.67. DD-r²SCAN's missed by 0.13, HISS's by 0.18 and r²SCAN's by 0.28. Differences within a host missed by 0.14 eV, which is 90% of their mean size, though those over 0.2 eV had the right sign in 93% of pairs. The only three in oxides (Ga₂O₃ and ZnO) were all about 0.4 eV too shallow (34 to 71% of their depth). HSE06's gaps of GaN and AlN are 8% too narrow, and the other hybrids' 5 to 16% too wide. Oxides' gaps may be further off.", "relaxation_energies": "Missed. 20 were too large by 0.17 eV on average (53% of the measured mean), as an offset and not a factor, and the other hybrids' were larger still. In GaN about 0.07 eV of that comes from how the measured ones are defined. Changes within a host were good to 28%, and those over 0.1 eV had the right sign in 96% of pairs. Ten phonon energies were 37% too low, largely as they leave out the ions beyond the cell.", "light": "Missed. All 16 energies were too low, by 0.45 eV on average (17%; DD-r²SCAN's missed by 12% and HISS's by 11%) and by up to 1.3 in ZnO, though changes over 0.2 eV within a host all had the right sign. Ten widths in GaN were within 11% on average, but their order was unreliable.", "cross_sections": "Missed badly. 30 of 44 got a value. The 16 that release under three times their relaxation energy were off by a median factor of 10, and by up to 10⁵. The other 14 were off by a median factor of about 6,000, and by up to 10¹⁰ or more, nearly all too low, as were all 7 at attractive centres.", "barriers": "Missed. The cross-sections' own had a value for only 11, which missed by 0.02 eV on average, or as much as their size. Of the 16 classical barriers on the curves, 8 were under 0.1 eV, and the rest were 0.12 to 2.3 eV. So a high barrier or a small cross-section here doesn't show that the real capture is slow."}, "known_error": "A random sample, of 69 levels of 25 defects, was repeated in HSE06 in a cell about twice as large, at one k-point. In gaps over 2 eV the levels moved by 0.3% of the gap on average, the relaxation energies by 1.5% of their mean and the barriers by 5% of theirs. In narrower gaps those were 1.3%, 7% and 27%, the last mostly in a few cases. Cross-sections typically moved under twofold, but at worst by over 10⁵ (in Ge). By the later, fuller set of those repeats, about one in nine distances between the minima, and one in seven Huang–Rhys factors, moved by 10% or more. Searching 26 crossings in all coordinates changed their barriers by about 20% of their mean, and lowered 5 by over 0.1 eV. In a small cell, VASP's HSE06 repeated 172 sums of the two relaxation energies to 0.3% of their mean in the wider gaps, and to 0.5% in the narrower. In one more it ended in another electronic state, and was 55% higher. A barrier that rests on an extended curve is rough. Searching 61 defects again, with three times the random moves, found a lower state at 7 of their 183 stable charges (4%).", "definitions": "Q is the mass-weighted distance along the straight line from the higher charge's minimum (x = 0) to the lower's (x = 1). A charge's relaxation energy is its energy at the other's structure above its own minimum. Its phonon energy is from the cell's curvature along Q about that minimum, and its Huang–Rhys factor counts the phonons in its relaxation. A barrier on the curves is the least classical energy at which the two states meet, with the carrier at its band's edge. Tunnelling or a crossing off the line can make a real activation energy far lower, and a repulsive centre's field adds to it. Marcus's is (released − λ)²/4λ, for the mean relaxation energy λ, where the two are within twofold. A capture is inverted if it releases more than the final charge's relaxation energy. Light's energies are vertical ones, between the level and that band's edge. They're given where they lie in the gap and both charges keep the carrier on the defect, and don't show that it glows. A width is at half height, for a Gaussian. It takes one vibration along the line for all those in the cell, and so is narrower than they would give wherever soft and stiff ones both take part. A cross-section is for direct capture by many phonons alone, into one final structure, and is the coefficient over √(3kT/m), with the density-of-states mass. It leaves out capture through excited or hydrogen-like states, other vibrations, Auger capture and light, so a real one can be far larger. The carrier is taken to be in its band, though many oxides trap holes by themselves. A host's atom between the sites, with an empty site beside it, has sometimes just swung aside by about 1 Å, with its bonds whole. A small v is a vacancy.", "notes_with_values_in_HSE06_unless_they_name_another_method": ["Some of these results are doubtful; see the notes after them."], "band_gap_eV": {"HSE06": 3.02, "DD-r²SCAN": 4.08, "HISS": 4.04, "r²SCAN": 1.79}, "level_above_valence_band_eV": {"HSE06": 1.45, "DD-r²SCAN": 2.03, "HISS": 1.99, "r²SCAN": 0.46}, "distance_between_the_minima_u½Å": {"HSE06": 3.45, "DD-r²SCAN": 3.55, "HISS": 3.61, "r²SCAN": 3.51}, "longest_move_of_an_atom_Å": {"HSE06": 0.25, "DD-r²SCAN": 0.25, "HISS": 0.2, "r²SCAN": 0.34}, "part_of_each_relaxation_energy_from_ions_beyond_the_cell_eV": 0.26, "states": [{"charge": 1, "net_spin_μB": 1, "structure_in_HSE06": "One O lies between the sites, with 1 O at 1.30 Å and 1 In at 2.26 Å. One H lies between the sites, with 1 O at 0.97 Å. A 6-fold site of In is empty, 1.63 Å from the O and 1.22 Å from the H. A 4-fold site of O is empty, 1.90 Å from the O and 3.36 Å from the H. The two empty sites are 2.15 Å apart. Those two atoms are 2.42 Å apart. Of the host's other atoms, these have drawn together: O–In from 3.38 to 2.31 Å.", "relaxation_is_a_rough_one_from_an_extended_curve_in": "r²SCAN", "relaxation_energy_eV": {"HSE06": 1.42, "DD-r²SCAN": 1.53, "HISS": 1.62, "r²SCAN": 1.14}, "phonon_energy_meV": {"HSE06": 29, "DD-r²SCAN": 30, "HISS": 30, "r²SCAN": 25}, "Huang_Rhys_factor": {"HSE06": 43.0, "DD-r²SCAN": 47.0, "HISS": 49.0, "r²SCAN": 38.0}}, {"charge": 0, "net_spin_μB": 0, "structure_in_HSE06": "One O lies between the sites, with 1 O at 1.45 Å and 1 In at 2.08 Å. One H lies between the sites, with 1 O at 0.97 Å. A 6-fold site of In is empty, 1.50 Å from the O and 1.16 Å from the H. A 4-fold site of O is empty, 1.72 Å from the O and 3.31 Å from the H. The two empty sites are 2.15 Å apart. Those two atoms are 2.31 Å apart. Of the host's other atoms, these have drawn together: O–In from 3.38 to 2.49 Å.", "relaxation_energy_eV": {"HSE06": 1.54, "DD-r²SCAN": 1.62, "HISS": 1.69, "r²SCAN": 1.36}, "phonon_energy_meV": {"HSE06": 31, "DD-r²SCAN": 31, "HISS": 31, "r²SCAN": 29}, "Huang_Rhys_factor": {"HSE06": 45.0, "DD-r²SCAN": 48.0, "HISS": 50.0, "r²SCAN": 42.0}}], "electron_capture": {"reaction": "v_In–H_i(+1) + e⁻ → v_In–H_i(0)", "centre": "attractive", "energy_released_eV": {"HSE06": 1.57, "DD-r²SCAN": 2.05, "HISS": 2.05, "r²SCAN": 1.33}, "barrier_on_the_curves_eV": {"HSE06": 0.0, "DD-r²SCAN": 0.03, "HISS": 0.02, "r²SCAN": 0.0}, "Marcus's_barrier_eV": {"HSE06": 0.0, "DD-r²SCAN": 0.04, "HISS": 0.02, "r²SCAN": 0.0}, "emitted_light_eV": {"DD-r²SCAN": 0.43, "HISS": 0.36}, "absorbed_light_that_frees_the_carrier_eV": {"HSE06": 2.99, "DD-r²SCAN": 3.57, "HISS": 3.68}, "direct_multiphonon_cross_section_at_300_K_cm²": {"HSE06": 3.8e-14, "DD-r²SCAN": 1.8e-14, "HISS": 2.4e-14, "r²SCAN": 4.2e-14}, "its_range_among_the_hybrids_in_decades": 0.3, "in_HSE06": {"coupling_eV_per_u½Å": 0.021, "coupling_taken_at": "v_In–H_i(0)", "Sommerfeld_factor_at_300_K": 6.9, "coefficient_at_300_K_cm³_per_s": 9e-07, "cross_section_cm²": {"150 K": 9.1e-14, "450 K": 2.2e-14}, "its_activation_energy_near_300_K_eV": -0.03}}, "hole_capture": {"reaction": "v_In–H_i(0) + h⁺ → v_In–H_i(+1)", "centre": "neutral", "energy_released_eV": {"HSE06": 1.45, "DD-r²SCAN": 2.03, "HISS": 1.99, "r²SCAN": 0.46}, "barrier_rests_on_an_extended_curve_in": "DD-r²SCAN, HISS and r²SCAN", "barrier_on_the_curves_eV": {"HSE06": 0.0, "DD-r²SCAN": 0.05, "HISS": 0.02}, "Marcus's_barrier_eV": {"HSE06": 0.0, "DD-r²SCAN": 0.03, "HISS": 0.02, "r²SCAN": 0.12}, "emitted_light_eV": {"DD-r²SCAN": 0.51, "HISS": 0.37}, "absorbed_light_that_frees_the_carrier_eV": {"HSE06": 2.99, "DD-r²SCAN": 3.65, "HISS": 3.68}, "doubts_on_the_cross_section": "A value over 2.1e-14 cm² passes what s-wave scattering allows at 300 K, so it only shows that the capture is very fast.", "direct_multiphonon_cross_section_at_300_K_cm²": {"HSE06": 4.2e-14, "DD-r²SCAN": 1e-14, "HISS": 2.2e-14, "r²SCAN": 5.5e-16}, "its_range_among_the_hybrids_in_decades": 0.6, "in_HSE06": {"coupling_eV_per_u½Å": 0.031, "coupling_taken_at": "v_In–H_i(+1)", "Sommerfeld_factor_at_300_K": 1.0, "coefficient_at_300_K_cm³_per_s": 3.4e-07, "cross_section_cm²": {"150 K": 6.9e-14, "450 K": 3e-14}, "its_activation_energy_near_300_K_eV": -0.02}}, "agreement_between_methods": {"the_level_lies": {"in the gap's lower half": "HSE06, DD-r²SCAN, HISS and r²SCAN"}, "the_lower_barrier_on_the_curves_is": {"neither, within 0.05 eV or both too high": "HSE06, DD-r²SCAN and HISS", "the electron's": "r²SCAN"}, "the_electron's_capture_is": {"inverted": "HSE06, DD-r²SCAN and HISS", "not inverted": "r²SCAN"}, "the_hole's_capture_is": {"inverted": "HSE06, DD-r²SCAN and HISS", "not inverted": "r²SCAN"}, "range_of_λ_among_the_hybrids_as_percent_of_its_mean": 11}, "atoms_in_HSE06": {"orbital_that_takes_the_carrier": "By Löwdin's projections at x = 0.5 and one k-point, which can make like atoms differ, it has 52% on O1 (mostly p) and 34% on O3 (mostly p), and 1% on the half of the atoms that is furthest from the defect.", "bonds_and_near_distances_that_change_most_Å_from_+1_to_0": ["O7–In1 2.309 → 2.489", "In1–O1 2.256 → 2.082", "O3–Ga1 2.096 → 1.937", "O3–O1 1.300 → 1.454", "O5–O6 4.891 → 5.033", "O3–In4 2.269 → 2.144", "O3–O4 4.654 → 4.776", "O4–O1 3.895 → 3.783", "Ga2–O9 2.252 → 2.142"], "columns": "atom | place at x = 0, in Å from the defect's middle | move to x = 1, in Å | moments at x = 0 and 1, in μB | Bader charges likewise", "nearest_atoms": ["O1 | 0.95 -0.19 -0.50 | -0.06 -0.02 0.24 | 0.52 0.00 | -0.32 -0.64", "H1 | -1.44 -0.56 -0.66 | 0.09 -0.04 0.02 | 0.00 0.00 | 0.61 0.63", "O2 | -2.21 -1.05 -0.97 | 0.05 0.01 0.02 | 0.00 0.00 | -1.27 -1.28", "O3 | 0.94 -1.30 -1.16 | 0.10 -0.02 -0.01 | 0.40 0.00 | -0.46 -0.77", "In1 | 2.98 -0.09 0.48 | -0.10 -0.02 -0.13 | 0.01 0.00 | 1.96 1.95", "Zn1 | 1.05 0.82 3.32 | -0.01 -0.01 -0.01 | 0.00 0.00 | 1.31 1.32", "In2 | 1.05 2.90 -0.09 | 0.01 -0.04 -0.04 | 0.00 0.00 | 1.93 1.93", "O4 | -2.35 0.93 1.24 | -0.03 0.02 0.01 | 0.00 0.00 | -1.32 -1.32", "O5 | -0.59 -2.24 1.26 | -0.02 -0.08 0.03 | 0.00 0.00 | -1.31 -1.31", "O6 | -0.56 2.04 -1.11 | -0.02 0.04 -0.04 | 0.00 0.00 | -1.30 -1.30", "O7 | 2.73 0.04 2.77 | -0.01 -0.02 0.05 | 0.00 0.00 | -1.33 -1.34", "Zn2 | -2.23 -1.06 -3.01 | 0.02 0.01 0.03 | 0.00 0.00 | 1.36 1.36", "O8 | 2.70 1.72 -0.70 | 0.04 0.09 -0.10 | 0.03 0.00 | -1.27 -1.29", "In3 | -3.84 -0.08 0.14 | 0.01 0.00 -0.01 | 0.00 0.00 | 1.99 1.99", "Ga1 | 1.02 -1.06 -3.24 | 0.03 0.01 0.16 | 0.01 0.00 | 1.99 2.00", "In4 | 1.03 -3.08 0.24 | -0.01 0.08 -0.08 | 0.01 0.00 | 1.99 2.00", "O9 | 2.63 -0.15 -3.24 | 0.04 0.03 -0.05 | 0.00 0.00 | -1.33 -1.33", "Ga2 | 2.71 -0.10 -5.49 | -0.01 0.00 0.06 | 0.00 0.00 | 1.99 1.99"]}, "curves_in_HSE06": {"columns": "x | Q in u½Å | the cell's energy in eV above its own minimum, of v_In–H_i(+1) | of v_In–H_i(0). Brackets mark a point that the curve leaves out, as one charge's electrons are changing their state there or before it, and a dash one that wasn't obtained.", "points": ["-1.55 | -5.35 | 2.565 | –", "-1.10 | -3.81 | 1.376 | (4.374)", "-0.71 | -2.43 | 0.587 | 3.243", "-0.34 | -1.16 | 0.137 | 2.181", "0.00 | 0.00 | 0.000 | 1.278", "0.25 | 0.86 | 0.078 | 0.734", "0.50 | 1.72 | 0.309 | 0.331", "0.75 | 2.59 | 0.682 | 0.084", "1.00 | 3.45 | 1.162 | 0.000", "1.32 | 4.56 | (1.675) | 0.142", "1.67 | 5.75 | – | 0.598", "2.02 | 6.97 | – | 1.394", "2.40 | 8.28 | – | 2.589"]}, "host_crystal": {"primitive_cell_Å": ["6.6346 0.0248 0.0275", "-1.6479 2.8543 0.0000", "1.6985 0.9806 8.6074"], "supercell_matrix": [[-2, -3, 1], [0, 3, -1], [-1, -3, -1]], "nearest_image_Å": 13.2, "means_over_directions_in_r²SCAN": {"optical_permittivity": 4.05, "static_permittivity": 11.9, "mean_longitudinal_optical_phonon_meV": 70}, "masses_of_one_band_and_valley_in_HSE06": {"electron": {"density_of_states": 0.25, "harmonic_mean": 0.25}, "hole": {"density_of_states": 2.1, "harmonic_mean": 1.7}}}, "notes_on_the_results": {"notes_with_values_in_HSE06_unless_they_name_another_method": ["v_In–H_i(0) is never the lowest charge (a negative U), by at least 0.34 eV: +1 and -1 are equal at 1.11 eV from the valence band's edge.", "In r²SCAN the search's lowest v_In–H_i(0) had a net spin of 2 μB, but that method's values here are at HSE06's spin."]}, "run_times": ["HSE06 relaxation and search for lower electronic states in our DFT code, 3 runs (168 atoms): 24 to 34 s each on one H100.", "HSE06 in our DFT code: both charges' relaxations, the points of both curves, and the searches for lower electronic states (168 atoms): 222 s on one H100.", "HSE06 relaxation of the perfect supercell, and band edges in the primitive cell, in our DFT code (168 atoms): 20 s on one H200.", "HSE06 electron–phonon couplings with the band edges in our DFT code (168 atoms): 169 s on one H100.", "DD-r²SCAN in our DFT code: both charges' relaxations, the points of both curves, and the searches for lower electronic states (168 atoms): 334 s on one H100.", "DD-r²SCAN relaxation of the perfect supercell, and band edges in the primitive cell, in our DFT code (168 atoms): 27 s on one H200.", "HISS in our DFT code: both charges' relaxations, the points of both curves, and the searches for lower electronic states (168 atoms): 326 s on one H100.", "HISS relaxation of the perfect supercell, and band edges in the primitive cell, in our DFT code (168 atoms): 41 s on one H200.", "r²SCAN in our DFT code: both charges' relaxations, the points of both curves, and the searches for lower electronic states (168 atoms): 941 s on 32 vCPUs (AMD EPYC).", "r²SCAN relaxation of the perfect supercell, and band edges in the primitive cell, in our DFT code (168 atoms): 18 s on 32 vCPUs (AMD EPYC)."]}